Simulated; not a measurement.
{"formula": "CsNa2LiCl4", "space_group": "Cmcm", "property": "orbital make-up of the electronic states", "method": {"name": "r²SCAN+rVV10, with Löwdin's projections of the states", "program": "our DFT code", "known_error": "In our tests on 61 crystals, our DFT code and VASP agreed within 0.05 eV on a centre and 1 point on a share nine times in ten, but another choice of orbitals often changes a share by 10 to 60% of itself, and typically moves a centre by 0.1 eV, or by 0.3 for an early metal's d and 0.7 for a metal's p."}, "notes": ["Our DFT code projects the states on free atoms' orbitals, made orthogonal by Löwdin's method, and our own script averages over energy, so counts and shares are approximate.", "A shell's centre is the mean energy of the middle 80% of its filled states, over all its element's atoms, and its marks are the means around their 10% and 90% points. Its count includes its share of the bonds, so a formally empty shell has one too.", "Energies are from the valence-band top, and states are counted down to −17 eV. A shell may have gaps between its marks, so its centre is a mean and needn't be a level. Weight in a distant band can pull a mark far out, and the centre too.", "The shares of the highest filled and the lowest empty state are means over any states that are degenerate with them. Those within 0.3 eV can differ, since a flatter band nearby can outweigh that state.", "The empty d shell of Cs isn't projected on, so the other atoms' shares take in part of that weight.", "These states are calculated without spin–orbit coupling, which would split Cs 5p.", "The remaining notes are on the crystal's structure and ground state.", "The gap of a halide in r²SCAN+rVV10 is typically 25 to 35% too narrow, by our tests."], "caution": "Some of these results are doubtful; see the notes after them.", "structure": {"cell": {"a": 4.096, "b": 14.263, "c": 13.817}, "sites": [["Cs", "4c", 0, 0.1069, 0.25], ["Na", "8f", 0, 0.3701, 0.0471], ["Li", "4c", 0, 0.8346, 0.25], ["Cl", "4a", 0, 0, 0], ["Cl", "4c", 0, 0.4164, 0.25], ["Cl", "8f", 0, 0.254, 0.6115]], "relaxed_in": "r²SCAN+rVV10", "starting_structure": "a calculated one from the Alexandria database"}, "values": {"filled_shells": {"Cs 5p": {"electrons_per_atom": 6.0, "centre_eV": -5.92, "lower_mark_eV": -6.3, "upper_mark_eV": -5.4}, "Cl 3p": {"electrons_per_atom": 5.8, "centre_eV": -0.85, "lower_mark_eV": -1.8, "upper_mark_eV": -0.2}}, "shares_within_0.3_eV_of_the_valence_band_top_percent": {"Cl 3p": 98, "the rest": 2}, "shares_within_0.3_eV_of_the_conduction_band_bottom_percent": {"Cl 3p": 2, "the rest": 98}, "shares_of_the_highest_filled_state_percent": {"Cl 3p": 98, "the rest": 2}, "shares_of_the_lowest_empty_state_percent": {"the rest": 100}}, "ground_state": {"method": "r²SCAN+rVV10", "program": "our DFT code", "energy_above_hull_meV_per_atom": 20, "magnetic_order": "none"}, "notes_on_the_results": {"notes": ["The highest energy at which Cs 5p holds most of the states is −5.57 eV, and the next band begins 3.45 eV above that.", "The rest of the states lies in shells that aren't named, such as most elements' outer s, or in no orbital, as between the atoms. At the conduction-band bottom it is so large that the named shells are a poor description. Most metals' empty p shells aren't projected on, so their neighbours' counts and shares take in part of that weight."]}, "run_times": {"this_property": ["Our DFT code, r²SCAN+rVV10 single point with density of states (16 atoms, 147 k-points, 784-point k-mesh for the density of states): 47 s on 16 vCPUs (Intel Xeon)."]}}